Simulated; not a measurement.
{"formula": "KAgCO3", "space_group": "Ibca", "property": "lattice thermal conductivity", "of": {"temperature_K": 300}, "method": {"name": "the phonons' Boltzmann equation with three-phonon, four-phonon and isotope scattering, and wave-like tunnelling between branches, on forces from r²SCAN", "program": "The DFT code, and phono3py 4.13, with our own scripts for the force constants, the four-phonon rates and the isotopes' scattering", "known_error": "In our test of r²SCAN near 300 K on 44 crystals that are bonded in three dimensions, it lay typically 13% above single crystals' measured values and 50% above polycrystals', and one in ten was off by a factor of 2. Our first tests had four-phonon rates from the quartic constants alone. With this record's method, on r²SCAN's or r²SCAN+rVV10's forces from the DFT code, 68 crystals' conductivities near 300 K lay a median of 12% above their measured values, and missed them by a factor of 1.3 on average. Most of those have no molecular ion."}, "notes": ["The conductivity is a mean over directions, for the perfect lattice as it is at 0 K, whether or not that survives to this temperature.", "The force constants were fitted to the forces in 58 randomly displaced supercells, with Born charges found by perturbation theory with r²SCAN.", "The strongest bonds set the cubic forces' share, which says little of a loosely held atom.", "The carriers' medians are weighted by the heat that each mode carries, and that of the free path needn't be the product of the other two. These medians follow whichever modes still carry the heat, so more scattering can raise them.", "Branches are counted from the lowest at each wavevector.", "The phonons' mesh has 294 wavevectors, and a listed mode's share of the heat is that of all its equivalent wavevectors together. The modes nearest Γ also stand for the longer waves that the mesh misses, so their shares, and those of the lowest frequencies, depend on the mesh. The four-phonon rates are sampled at random, so the lifetime and share of a mode that is scattered mostly that way can be far off.", "Tunnelling between branches is in the conductivity, and is left out of the shares of the heat and of the medians.", "An element's sites are numbered in the order in which the structure lists them.", "Wavevectors q are in the reciprocal axes of the conventional cell.", "The remaining notes are on the crystal's structure and ground state.", "r²SCAN puts Cu's and Ag's filled d levels too high, so such a compound's gap is typically 0.8 to 1.5 eV too narrow, and can close."], "values": {"conductivity_W_per_m_K": 1.5, "conductivity_by_axis_W_per_m_K": {"a": 1.6, "b": 1.6, "c": 1.5}, "isotopically_pure_conductivity_W_per_m_K": 1.6, "conductivity_in_100_nm_grains_W_per_m_K": 1.3, "conductivity_by_axis_within_one_100_nm_grain_W_per_m_K": {"a": 1.4, "b": 1.4, "c": 1.1}, "frequency_below_which_heat_is_carried_in_100_nm_grains_cm-1": {"50%": 53, "90%": 142}, "percent_of_heat_by_the_lowest_three_branches_in_100_nm_grains": 50, "lattice_thermal_diffusivity_mm2_per_s": 0.76, "isochoric_heat_capacity_MJ_per_m3_K": 2.03, "heat_carriers": {"median_free_path_nm": 10, "median_speed_km_per_s": 1.7, "median_lifetime_ps": 5.5, "percent_of_heat_capacity_that_carries_half_the_heat": 1.3}, "frequency_below_which_heat_is_carried_cm-1": {"50%": 40, "90%": 128}, "percent_of_heat_by_frequency_cm-1": {"0 to 20": 17, "20 to 40": 32, "40 to 60": 16, "60 to 80": 10, "80 to 100": 9, "100 to 120": 5, "120 to 140": 3, "140 to 160": 2, "160 to 180": 1, "over 180": 5}, "percent_of_heat_by_branch": {"1": 23, "2": 20, "3": 16, "4": 4, "5": 3, "6": 2, "7 to 72": 33}, "modes_that_carry_the_most_heat": [{"branch": 2, "at": "q = (0, 0, 1/3)", "equivalent_wavevectors": 2, "frequency_cm-1": 11, "speed_km_per_s": 2.0, "lifetime_ps": 120, "percent_of_heat": 3.6}, {"branch": 1, "at": "q = (0, 0, 1/3)", "equivalent_wavevectors": 2, "frequency_cm-1": 8, "speed_km_per_s": 1.5, "lifetime_ps": 210, "percent_of_heat": 3.3}, {"branch": 3, "at": "q = (0, 0, 1/3)", "equivalent_wavevectors": 2, "frequency_cm-1": 31, "speed_km_per_s": 5.4, "lifetime_ps": 14, "percent_of_heat": 3.1}, {"branch": 3, "at": "q = (1/7, 0, 1/3)", "equivalent_wavevectors": 4, "frequency_cm-1": 38, "speed_km_per_s": 3.1, "lifetime_ps": 11, "percent_of_heat": 2.3}, {"branch": 1, "at": "q = (0, 1/7, 0)", "equivalent_wavevectors": 2, "frequency_cm-1": 11, "speed_km_per_s": 1.4, "lifetime_ps": 87, "percent_of_heat": 2.2}, {"branch": 3, "at": "q = (0, 1/7, 1/3)", "equivalent_wavevectors": 4, "frequency_cm-1": 36, "speed_km_per_s": 3.6, "lifetime_ps": 7.5, "percent_of_heat": 1.9}, {"branch": 1, "at": "q = (1/7, 1/7, 0)", "equivalent_wavevectors": 4, "frequency_cm-1": 20, "speed_km_per_s": 2.0, "lifetime_ps": 24, "percent_of_heat": 1.9}, {"branch": 1, "at": "q = (0, 1/7, 1/3)", "equivalent_wavevectors": 4, "frequency_cm-1": 19, "speed_km_per_s": 1.8, "lifetime_ps": 26, "percent_of_heat": 1.7}], "heat_capacity_weighted_anharmonic_linewidth_percent_of_frequency": 3.3, "cubic_forces_at_classical_thermal_displacements_percent_of_harmonic": 14, "four_phonon_percent_of_heat_carrying_phonons_scattering": 18, "tunnelling_percent_of_conductivity": 15}, "structure": {"cell": {"a": 5.686, "b": 5.882, "c": 20.579}, "sites": [["K", "8e", 0, 0.25, 0.1807], ["Ag", "8d", 0.25, 0.1351, 0], ["C", "8e", 0, 0.25, 0.3727], ["O", "8e", 0, 0.25, 0.3108], ["O", "16f", 0.1431, 0.115, 0.9028]], "relaxed_in": "r²SCAN", "starting_structure": "a measured one from the Crystallography Open Database"}, "ground_state": {"method": "r²SCAN", "program": "dft", "energy_above_hull_meV_per_atom": 0, "magnetic_order": "none"}, "notes_on_the_results": {"notes": ["The isotopes' scattering is by Tamura's formula, with each atom's density of modes from our own sum over 13,888 wavevectors, in place of phono3py's widths.", "The four-phonon rates are our own sum of the golden rule. Beside the quartic constants, their amplitude has the cubic ones in second order, which cancel much of the quartic term where stiff bonds swing.", "Resonances, which the three-phonon rates already count, are subtracted from the four-phonon ones, and a rate that then falls below zero is set to zero.", "The conductivity along c may not be converged, since the mesh of phonons has no more wavevectors along c than the coarser one that checks it.", "The conductivity would be 22% higher without four-phonon scattering, and unchanged in the relaxation-time approximation.", "Our own correction for the longest sound waves, which phono3py's mesh samples poorly, gives 10% of the conductivity.", "The grains' walls are taken to scatter every phonon. The conductivity in grains includes 0.23 W/(m K) of tunnelling, which was calculated again with the walls' scattering added to the modes' widths. The values by axis within one grain include tunnelling.", "Tunnelling isn't calculated again for the mean values without four-phonon scattering and with one isotope of each element, but is held at 0.23 W/(m K).", "By the fitted force constants, the lowest optical mode at Γ is 48 cm⁻¹, with 83% of its kinetic energy on Ag; and the lowest mode of the waves that double the cell, at the zone-boundary point q = (0, 0, 1), is 25 cm⁻¹, moving the atoms mostly along b, with 68% of its kinetic energy on Ag, 17% on O (13% on O2) and 10% on K. Under 40 cm⁻¹ the fit can be off by tens of cm⁻¹, and can hide a weak instability. A mode can be low because its atoms are heavy, so these shares needn't show which atom is held most loosely.", "A separate calculation of its harmonic spectrum, by frozen waves, found no imaginary mode at its own wavevectors."]}, "run_times": {"this_property": ["Drawing of randomly displaced supercells: 3 s on 4 vCPUs (AMD EPYC).", "r²SCAN single point, 60 runs: from 7 s (72 atoms, 4 k-points) to 37 s (120 atoms, 6 k-points) on 16 vCPUs, summing to 18 min.", "r²SCAN single point, 2 runs (72 atoms, 3 k-points): 27 s each on 4 vCPUs (AMD EPYC).", "r²SCAN DFPT permittivity and Born charges with their ground state (24 atoms, 48 k-points, further k-points of its own for the field's response): 28 s on 16 vCPUs (AMD EPYC).", "phono3py and our own script, phonon Boltzmann transport with three-phonon scattering and randomly sampled four-phonon processes, after a fit of force constants to given forces (24 atoms, 294 three-phonon q-points): 15 min on 16 vCPUs (AMD EPYC).", "Together these used 8.9 vCPU-hours."]}}